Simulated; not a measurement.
{"formula": "C8H7CuO2S", "space_group": "Pc", "property": "Seebeck coefficient against doping and temperature", "of": {"carriers": "electrons"}, "method": {"name": "Boltzmann equation at a constant relaxation time, on r²SCAN's bands with spin–orbit coupling and without rVV10", "program": "The DFT code and BoltzTraP2 26.3.1", "known_error": "In our only tests with gaps over 1 eV in r²SCAN, on three oxides and TiCoSb, whose gaps reach 2.2 eV, it fell short of all 14 measured coefficients, typically by a third. Our checks add no k-points between the lines that a note describes, so a value can occasionally be off by several times what they show, above all where many bands cross near an edge, as in a supercell."}, "notes": ["Each mass is that of one parabolic band with as many electrons and the same conductivity or Seebeck coefficient.", "While one sign of carrier conducts, the coefficient depends on how the relaxation time changes with energy, and not on its length. The second set of values has scattering in proportion to the density of states, which in doped crystals missed measurements by more, nearly always falling short, and sometimes had the wrong sign.", "The highest power factor is sought among the dopings of 10¹⁷ to 10²¹ per cm³ that give the coefficient the carriers' own sign, and leave the Fermi level within 0.5 eV of the gap.", "Doping only moves the Fermi level in the static crystal's bands, which is crude at 10²¹ per cm³. Phonon drag and polarons are left out, and whether the crystal can be so doped or so heated isn't calculated.", "The remaining notes are on the crystal's structure and ground state.", "r²SCAN+rVV10 puts Cu's and Ag's filled d levels too high, so such a compound's gap is typically 0.6 to 1.1 eV too narrow, and can close."], "caution": "Some of these results are doubtful; see the notes after them.", "values": {"net_doping_per_cm3": [1e+18, 1e+19, 1e+20, 1e+21], "seebeck_coefficient_microvolt_per_K": {"300 K": [-505, -307, -116, -41], "600 K": [-593, -396, -206, -76], "900 K": [-656, -468, -275, -116]}, "seebeck_coefficient_with_scattering_by_density_of_states_microvolt_per_K": {"300 K": [-495, -296, -97, 76], "600 K": [-550, -352, -153, 34], "900 K": [-587, -405, -208, -23]}, "seebeck_coefficient_by_axis_microvolt_per_K": {"best conducting": {"300 K": [-505, -307, -116, -39], "600 K": [-591, -393, -204, -70], "900 K": [-660, -464, -272, -111]}, "second": {"300 K": [-506, -307, -116, -40], "600 K": [-591, -393, -204, -78], "900 K": [-636, -467, -275, -119]}, "third": {"300 K": [-824, -638, -471, null], "600 K": [null, null, null, null], "900 K": [null, null, null, null]}}, "conductivity_over_relaxation_time_1e18_per_ohm_m_s": {"300 K": [0.023, 0.23, 2.2, 9.4], "600 K": [0.017, 0.17, 1.5, 7.5], "900 K": [0.01, 0.1, 0.96, 5.9]}, "conductivity_over_relaxation_time_by_axis_1e18_per_ohm_m_s": {"best conducting": {"300 K": [0.05, 0.5, 4.7, 20], "600 K": [0.036, 0.36, 3.2, 16], "900 K": [0.022, 0.22, 2.0, 12]}, "second": {"300 K": [0.019, 0.19, 1.8, 7.0], "600 K": [0.014, 0.14, 1.2, 5.9], "900 K": [0.0086, 0.084, 0.78, 4.8]}, "third": {"300 K": [7.2e-05, 0.00075, 0.016, null], "600 K": [null, null, null, null], "900 K": [null, null, null, null]}}, "undoped_seebeck_coefficient_microvolt_per_K": {"600 K": 340, "900 K": 390}, "undoped_seebeck_coefficient_with_scattering_by_density_of_states_microvolt_per_K": {"600 K": 525, "900 K": 558}, "undoped_seebeck_coefficient_by_axis_microvolt_per_K": {"best conducting": {"600 K": 841, "900 K": 666}, "second": {"600 K": -467, "900 K": -152}, "third": {"600 K": null, "900 K": null}}, "undoped_conductivity_over_relaxation_time_1e18_per_ohm_m_s": {"600 K": 1.6e-05, "900 K": 0.0018}, "undoped_conductivity_over_relaxation_time_by_axis_1e18_per_ohm_m_s": {"best conducting": {"600 K": 3e-05, "900 K": 0.0036}, "second": {"600 K": 1.8e-05, "900 K": 0.0017}, "third": {"600 K": null, "900 K": null}}, "undoped_carriers_of_each_sign_per_cm3": {"600 K": 350000000000000.0, "900 K": 4.5e+16}, "fermi_level_above_the_conduction_band_bottom_eV": {"300 K": [-0.1, -0.04, 0.05, 0.2], "600 K": [-0.25, -0.13, 0.0, 0.17], "900 K": [-0.45, -0.27, -0.08, 0.13]}, "conductivity_mass_in_electron_masses": {"300 K": [1.2, 1.2, 1.3, 3.0], "600 K": [1.7, 1.7, 1.9, 3.8], "900 K": [2.7, 2.8, 2.9, 4.8]}, "seebeck_mass_in_electron_masses": {"300 K": [1.1, 1.1, 0.93, 1.4], "600 K": [1.1, 1.1, 1.1, 1.3], "900 K": [1.3, 1.3, 1.3, 1.4]}, "highest_power_factor_over_relaxation_time_1e10_W_per_m_K2_s": {"300 K": 3.3, "600 K": 6.7, "900 K": 9.3}, "doping_at_that_power_factor_per_cm3": {"300 K": 5e+19, "600 K": 2e+20, "900 K": 4e+20}, "seebeck_coefficient_at_that_power_factor_microvolt_per_K": {"300 K": -170, "600 K": -165, "900 K": -175}, "gap_of_these_bands_eV": 1.31}, "structure": {"cell": {"a": 3.854, "b": 19.069, "c": 6.259, "beta": 125.39}, "sites": [["Cu", "2a", 0.0205, 0.0213, 0.0108], ["H", "2a", 0.0019, 0.4349, -0.0034], ["H", "2a", 0.1183, 0.2447, 0.2334], ["H", "2a", 0.2067, 0.3063, 0.9194], ["H", "2a", 0.2166, 0.1196, 0.3698], ["H", "2a", 0.3374, 0.4658, 0.3279], ["H", "2a", 0.3027, 0.1809, 0.0571], ["H", "2a", 0.7758, 0.4638, 0.1631], ["C", "2a", 0.0458, 0.438, 0.1842], ["C", "2a", 0.1104, 0.3577, 0.4913], ["C", "2a", 0.1585, 0.2829, 0.5677], ["C", "2a", 0.1601, 0.2302, 0.4137], ["C", "2a", 0.208, 0.2652, 0.8002], ["C", "2a", 0.2129, 0.1606, 0.4896], ["C", "2a", 0.2602, 0.1956, 0.8765], ["C", "2a", 0.2657, 0.1432, 0.723], ["O", "2a", 0.0763, 0.3664, 0.2674], ["O", "2a", 0.1032, 0.4057, 0.6163], ["S", "2a", 0.3613, 0.0554, 0.8407]], "relaxed_in": "r²SCAN+rVV10", "starting_structure": "a measured one from the Crystallography Open Database"}, "ground_state": {"method": "r²SCAN+rVV10", "program": "dft", "energy_above_hull_meV_per_atom": 202, "magnetic_order": "none"}, "notes_on_the_results": {"notes": ["The undoped crystal's own electrons and holes change the coefficient by 10 μV/K or more up to 10¹⁸ per cm³ at 900 K, and the second set's often at heavier doping and lower temperature too. Those values hang on the gap, and on giving electrons and holes the same relaxation time. r²SCAN usually makes a gap too narrow. HSE06 gives these bands a gap of 2.22 eV.", "The bands have a gap of 1.31 eV, against a gap of 1.31 eV without spin–orbit coupling.", "The sums count the calculated bands' states within 1.2 eV of the band edges, with BoltzTraP2's limit on the Fermi function's argument (fd._FD_XMAX) set to 60. For the second set, our script finds the mean squared velocity at each energy in bins of 0.005 meV, on up to eight randomly shifted k-meshes.", "BoltzTraP2 interpolated the bands from 1,197 k-points that symmetry leaves distinct, and misses further points near the edges by about 1 meV. The crystal's lattice planes lie up to 19.1 Å apart, so each k-point near a band edge was put on a line of 16 across the zone, at right angles to those planes. As a check, the sums were repeated with lines of half as many, and with a Fourier series that is smoother from one line to the next, each time with other random shifts. That changes the given tables of Seebeck coefficients and conductivities by 4% or less, with a coefficient's size taken as at least 86 μV/K and at most 500. Any that it changes by over 5%, or doesn't give, is null, as is an axis's coefficient wherever its conductivity is. So is any mass or power factor that rests on one, or itself changes by over 10%, or whose best doping isn't settled.", "The undoped values hang on the gap, and the coefficient above all on the assumption that electrons and holes have the same relaxation time. At 600 and 900 K they hold only for a perfect crystal, since a real one's defects can outnumber so few carriers. At 300 K so few carriers cross the gap that they aren't given.", "The values without an axis are for grains of all orientations side by side. In so low a symmetry the axes are the conductivity's principal ones, which are found anew at each doping and temperature. It can conduct under 5% as well along the third as it does at best, so the coefficient there is of little use, and a few carriers of the other sign can set it.", "The remaining notes are on the crystal's structure and ground state.", "Its volume ends 6% smaller than in the measured structure from which it began. The calculation leaves out thermal and zero-point expansion."]}, "run_times": {"this_property": ["r²SCAN single point (38 atoms, 24 k-points): 30 s on 4 vCPUs (AMD EPYC).", "r²SCAN single point (38 atoms, 96 k-points): 26 s on 16 vCPUs (AMD EPYC).", "r²SCAN single point with band energies (38 atoms, 24 k-points, bands at 75 k-points): 21 s on 16 vCPUs (AMD EPYC).", "r²SCAN single point with band energies (38 atoms, 24 k-points, bands at 5 k-points): 29 s on 4 vCPUs (AMD EPYC).", "r²SCAN+SOC single point with band energies, 3 runs (38 atoms, 24 k-points): from 92 s (bands at 94 k-points) to 2.8 min (bands at 118 k-points) on 16 vCPUs, summing to 6.2 min.", "r²SCAN+SOC single point with band energies, 4 runs (38 atoms, 24 k-points): from 5.5 min (bands at 242 k-points) to 9.0 min (bands at 243 k-points) on 16 vCPUs (Intel Xeon), summing to 26 min.", "BoltzTraP2, band interpolation and Boltzmann transport, 3 runs (38 atoms, 14 bands): from 13 s (665 irreducible k-points) to 80 s (1,197 irreducible k-points) on 4 vCPUs, summing to 2.6 min.", "Together these used 9.1 vCPU-hours."]}}